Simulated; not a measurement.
{"step": "SiClN(C(CH3)(NCH3))(CH3)* → SiN(C(CH3)(NCH3))(CH3)* + Cl*", "face": "δ-Ni₂Si(100)", "about": "Part of a network of reactions for the thermal atomic layer deposition of Ni2Si on itself. The slab was cut from the crystal at rev-vdW-DF2's lattice (a = 5.016, b = 3.715, c = 7.040 Å), and is 6.9 Å thick, with its lowest 44% of atoms held and Ni outermost. In rev-vdW-DF2 it had the lowest surface energy, by only 1 to 3%, of 57 endings of 9 low-index faces that aren't polar, each in its smallest cell, at chemical potentials midway between those of the film's equilibria with its two neighbouring solids. In rev-vdW-DF2's tests of this slab with Cl, CO and an adatom, a finer k-mesh than the energies' moved an energy of adsorption by up to 0.007 eV (0.5%), a wider cell (where the site was the same) by 0.009 eV (0.7%), and more held layers by 0.07 eV (5.0%), where the percentages are of those energies' mean size. The film is taken to be this form of the crystal, though it may grow in another, or be amorphous.", "method": "Plane-wave PAW DFT in our DFT code. rev-vdW-DF2 made the structures and vibrations, from starts that learned potentials proposed, and r²SCAN+rVV10, optB88-vdW and RPBE are single points on those structures. optB88-vdW is close kin to rev-vdW-DF2, so their agreement shows little, and RPBE has no dispersion, so it binds large fragments too weakly. A star marks what is adsorbed. Each fragment is alone in its cell on a clean face, where a film that grows is crowded and rough. Energies are electronic, with no zero-point energy unless they say so. The slab is Ni48Si24, with its lowest 32 atoms held, in a cell of 1.05 nm² by 25 Å, with a dipole correction. Its k-mesh is 2×2 shifted for structures and 3×3 for energies, which are extrapolated from a Gaussian smearing of 0.2 eV. Each energy had a search for lower electronic states. rev-vdW-DF2's also tested for a magnet, and the other methods have spin only where it found one. Wavenumbers are with the slab held still, so by the reduced mass the stretch of a bond to one of its atoms is too low, by up to about half where that atom is much the lighter. Reactants and products are each at their lowest found, and apart, from runs that aren't among those timed here. Atoms count as bonded within 1.22 times the sum of their covalent radii plus 0.1 Å, and hollows of different stacking aren't told apart.", "search": "The learned potential PET-MAD began 18 scans and 40 guesses with the bonds half made, and refined the lowest, which it also tried at 24 other places. Another learned potential climbed from 32 copies of the lowest tops. DFT tried 4 of the lowest paths, and a lower one may exist. Moves between sites and conformers are taken to be faster than the step. One calculator jumped between all these structures, which is the likely cause of any warning on its trajectory's energy.", "known_errors": ["Against 15 barriers of small molecules on Ru, Rh, Ir and NiAl, derived from measurements (three are those of functionals that match molecular beams, one of them RPBE), the mean absolute error was 0.41 eV (46% of the mean size) in rev-vdW-DF2, 0.50 (55%) in r²SCAN+rVV10, 0.35 (39%) in optB88-vdW and 0.16 (18%) in RPBE. On average rev-vdW-DF2 put the 7 from the gas 0.56 eV (77%) too low, the 5 splittings on the surface 0.29 eV (31%) too low and the 3 recombinations 0.28 eV (22%) too high. In rev-vdW-DF2, 29 differences between them of over 0.2 eV (0.87 on average) were 58% off, and 86% had the right sign. So rev-vdW-DF2 missed our pass mark (0.2 eV and 25%, with differences under 50% off and 85% right in sign). RPBE met it. Trends between faces are barely tested. No measured case had a halogen, a precursor or a large ligand, or was on Mo or a silicide.", "A random 162 steps were searched again on PET-MAD alone, about three times as hard and from another seed. In rev-vdW-DF2 its top was over 0.1 eV lower (about 14% of a typical barrier) in 24, and that much higher in 11. Only 10 of the lower ones were converged saddles that lead to the products, and those were at most 0.5 eV lower.", "As a test of the program alone, VASP made r²SCAN+rVV10 single points on the same structures for 1099 steps of smaller fragments without spin. Its barriers differed from our DFT code's by a mean 0.004 eV (0.6% of their mean size), and by at most 0.03."], "outcome": "The top is a saddle that was converged on DFT's forces, with a negative curvature along its mode. DFT relaxations from its two sides gave the structures before and after it. Those could stop at 0.05 eV/Å, so either may be a shelf and no true minimum.", "top_above_the_reactants_eV": {"rev-vdW-DF2": 0.23, "r²SCAN+rVV10": 0.3, "optB88-vdW": 0.23, "RPBE": 0.13, "range": "0.17 eV, 76% of their mean size (0.07 eV without RPBE)"}, "reaction_energy_eV": {"rev-vdW-DF2": -0.11, "r²SCAN+rVV10": 0.0, "optB88-vdW": -0.1, "RPBE": -0.29, "range": "0.29 eV, 232% of their mean size (0.11 eV without RPBE)", "signs": "too near zero to tell"}, "rates": {"about": "By transition-state theory, at kT/h over the highest in free energy of the top and the two sides, with no tunnelling, diffusion or count of equivalent paths. Where two fragments meet, a constant is per site, and is to be multiplied by both coverages. The adsorbate's atoms vibrate harmonically on a rigid slab, with imaginary modes and those under 50 cm⁻¹ raised to that, which understates the entropy of what is loosely bound.", "°C": [200, 300, 400], "forward": {"rev-vdW-DF2_zero_point_change_to_the_top_eV": 0.0, "rev-vdW-DF2_prefactor_over_the_top_at_300_°C_per_s": "1.9e+12", "log10_rate_constant_per_s": {"rev-vdW-DF2": [9.8, 10.3, 10.6], "r²SCAN+rVV10": [9.0, 9.6, 10.0], "optB88-vdW": [9.8, 10.3, 10.6], "RPBE": [10.9, 11.1, 11.3], "range": [1.9, 1.5, 1.3], "range_without_RPBE": [0.8, 0.7, 0.6]}}, "backward": {"rev-vdW-DF2_zero_point_change_to_the_top_eV": -0.01, "rev-vdW-DF2_prefactor_over_the_top_at_300_°C_per_s": "3.2e+12", "log10_rate_constant_per_s": {"rev-vdW-DF2": [9.0, 9.6, 10.1], "r²SCAN+rVV10": [9.3, 9.9, 10.3], "optB88-vdW": [9.1, 9.7, 10.2], "RPBE": [8.1, 8.9, 9.4], "range": [1.2, 1.0, 0.9], "range_without_RPBE": [0.3, 0.3, 0.2]}}}, "in_rev-vdW-DF2": {"apart": {"SiClN(C(CH3)(NCH3))(CH3)*": "N to 1 Ni; Si to 3 Ni and 1 Si", "SiN(C(CH3)(NCH3))(CH3)*": "N to 1 Ni; Si to 4 Ni and 1 Si", "Cl*": "Cl to 2 Ni"}, "along_the_path": {"before": {"eV_against_the_top_on_the_structures_mesh": -0.03, "parting_Si16–Cl17_Å": 2.31, "bonded": "N to 1 Ni; Si to 3 Ni and 1 Si; Cl to 1 Ni"}, "top": {"eV_against_the_top_on_the_structures_mesh": 0.0, "parting_Si16–Cl17_Å": 2.65, "bonded": "N to 1 Ni; Si to 3 Ni and 1 Si; Cl to 1 Ni"}, "after": {"eV_against_the_top_on_the_structures_mesh": -0.23, "parting_Si16–Cl17_Å": 3.7, "bonded": "N to 1 Ni; Si to 4 Ni and 1 Si; Cl to 1 Ni and 1 Si"}}, "at_the_top": {"bonds_to_the_slab_Å": {"N5–Ni(s)": [1.95], "Si16–Ni(s)": [2.28, 2.33, 2.34], "Si16–Si(s)": [2.38], "Cl17–Ni(s)": [2.24]}, "own_bonds_Å": {"C1–N5": 1.46, "N5–C6": 1.32, "C6–C7": 1.5, "C6–N11": 1.36, "N11–C12": 1.46, "N11–Si16": 1.77, "Si16–Cl17": 2.65}, "bader_charge_e": -0.08, "bader_charges_e": {"C1": 0.33, "N5": -1.1, "C6": 1.02, "C7": 0.02, "N11": -1.44, "C12": 0.34, "Si16": 1.09, "Cl17": -0.56}, "work_function_eV": {"clean": 4.95, "with_it": 3.92}, "d_band_centre_of_the_bonded_atoms_when_clean_eV": -1.44, "largest_move_of_a_slab_atom_Å": 0.78, "wavenumbers_cm-1": "27i 49 56 71 84 86 124 132 154 187 208 219 230 257 276 312 344 398 490 540 560 684 839 968 1007 1034 1074 1097 1115 1145 1190 1342 1358 1379 1400 1417 1428 1434 1446 1454 1460 1536 2822 2928 2954 2973 2991 3005 3024 3030 3068", "structure_Å": "C1 0.00 0.00 2.49; H2 -0.10 -0.13 3.58; H3 -0.44 0.98 2.20; H4 -0.60 -0.77 1.99; N5 1.38 -0.10 2.04; C6 2.36 0.25 2.86; C7 2.09 0.89 4.19; H8 1.25 1.59 4.13; H9 2.97 1.44 4.55; H10 1.84 0.12 4.94; N11 3.65 0.04 2.47; C12 4.80 0.38 3.29; H13 4.88 1.46 3.45; H14 5.70 0.06 2.75; H15 4.79 -0.15 4.26; Si16 3.84 -0.91 0.98; Cl17 3.73 -3.16 2.38; Ni(s) 1.69 -0.52 0.17; Si(s) 3.71 -0.71 -1.39; Ni(s) 5.73 -1.06 -0.39; Ni(s) 4.13 -3.03 0.18"}}, "doubts": ["Some of these results are doubtful; see the notes after them."], "notes_on_the_results": {"doubts": ["SiN(C(CH3)(NCH3))(CH3)* moves an atom of the slab by 0.8 Å, so it doesn't simply lie on the face as that was cut.", "The top moves an atom of the slab by 0.78 Å, so it doesn't simply lie on the face as that was cut."]}, "run_times": ["a search for a fragment's poses with the learned potential PET-MAD (89 atoms): 627 s on 16 vCPUs (AMD EPYC).", "a search for a step's saddles with the learned potential PET-MAD (89 atoms): 544 s on 16 vCPUs (AMD EPYC).", "rev-vdW-DF2 search for a saddle and its ends in our DFT code, with the learned potential PET-MAD choosing the steps, 2 runs (89 atoms): 411 to 623 s each on 16 vCPUs (AMD EPYC).", "rev-vdW-DF2 relaxation of a slab in our DFT code (72 atoms): 23 s on 16 vCPUs (AMD EPYC).", "rev-vdW-DF2 single point on a slab in our DFT code, with a search for lower electronic states, 3 runs (72 to 89 atoms): 17 to 254 s each on 16 vCPUs (AMD EPYC).", "r²SCAN+rVV10 single point on a slab in our DFT code, with a search for lower electronic states, 2 runs (72 to 89 atoms): 100 to 480 s each on 16 vCPUs (AMD EPYC, Intel Xeon).", "optB88-vdW single point on a slab in our DFT code, with a search for lower electronic states, 2 runs (72 to 89 atoms): 37 to 74 s each on 16 vCPUs (AMD EPYC).", "RPBE single point on a slab in our DFT code, with a search for lower electronic states, 2 runs (72 to 89 atoms): 30 to 111 s each on 16 vCPUs (AMD EPYC, Intel Xeon).", "searches for saddles and their ends with a learned potential, and not DFT (89 atoms): 24 s on one shared H100.", "rev-vdW-DF2 force constants of an adsorbate by finite differences in our DFT code, 3 runs (89 atoms): 489 to 967 s each on 16 vCPUs (AMD EPYC)."]}